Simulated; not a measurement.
{"formula": "NbZn5", "space_group": "Cmmm", "property": "relaxed structure and formation energy", "method": {"name": "r²SCAN", "program": "our DFT code", "known_error": "On alloys and other crystals with few anions or none in our tests, it missed measured formation enthalpies by 0.05 eV per atom and volumes by 1.5% on average. Its competing phases and elements may have used any of our builds. Put on one zero, their energies agreed within 0.13 meV per atom in nine of ten, but about one magnetic run in fifty ended in another state."}, "notes": ["A learned potential took the relaxation's first steps, and DFT finished it. No distortion of lower symmetry was looked for, except any that an order of spins or orbitals brings, so the crystal may be unstable against one.", "The hull is built from a list of measured and predicted phases of these elements, in the same method. Most of those were relaxed by a learned potential and then loosely by DFT, which in a few left the potential's cell as it was.", "In our tests the cohesive energies of 22 transition metals missed by 0.4 eV per atom on average, and a compound carries its elements' errors in proportion.", "The states at the Fermi level are averaged over about 0.1 eV.", "A label such as Zn1 counts that element's sites, in the structure's order.", "The formation energy is relative to bcc Nb and hcp Zn.", "Our list of phases has no other structure of this formula, so none was compared."], "values": {"formation_energy_eV_per_atom": -0.099, "energy_above_hull_meV_per_atom": 39, "cohesive_energy_eV_per_atom": 2.4, "band_gap_eV": 0.0, "states_at_fermi_level_per_eV_per_atom": 0.27, "unenhanced_sommerfeld_coefficient_mJ_per_K2_per_mol_of_atoms": 0.63, "density_g_per_cm3": 7.92, "volume_Å3_per_atom": 14.66, "magnetic_order": "none", "dimensions_of_bonding": 3, "is_polar": false, "nearest_neighbours_Å": {"Zn–Zn": 2.54, "Nb–Zn": 2.71}, "neighbours": {"Nb": "12 Zn (4 at 2.71, 4 at 2.79 and 4 at 2.80 Å) [cuboctahedron]", "Zn1": "8 Zn (4 at 2.67 and 4 at 2.83 Å) and 4 Nb at 2.80 Å [cuboctahedron]", "Zn2": "10 Zn at 2.54 to 2.83 Å and 2 Nb at 2.79 Å [cuboctahedron]", "Zn3": "10 Zn at 2.67 to 2.80 Å and 2 Nb at 2.71 Å [cuboctahedron]"}, "shortest_distances_of_other_pairs_Å": {"Nb–Nb": 3.9}, "lowest_mixture_of_other_formulas": [{"formula": "NbZn3", "space_group": "Pm-3m", "share_of_atoms": 0.564, "formation_energy_eV_per_atom": -0.203, "structure_is_from": "the Materials Project"}, {"formula": "NbZn16", "space_group": "Cmcm", "share_of_atoms": 0.436, "formation_energy_eV_per_atom": -0.055, "structure_is_from": "the Materials Project"}], "energy_above_that_mixture_meV_per_atom": 39}, "structure": {"cell": {"a": 3.904, "b": 11.243, "c": 4.009}, "sites": [["Nb", "2a", 0, 0, 0], ["Zn", "2c", 0.5, 0, 0.5], ["Zn", "4i", 0, 0.3226, 0], ["Zn", "4j", 0, 0.1624, 0.5]], "relaxed_in": "r²SCAN", "before_relaxation": {"source": "a calculated one from the Alexandria database", "space_group": "Cmmm", "cell": {"a": 3.945, "b": 11.471, "c": 4.036}, "sites": [["Nb", "2a", 0, 0, 0], ["Zn", "2c", 0.5, 0, 0.5], ["Zn", "4i", 0, 0.3242, 0], ["Zn", "4j", 0, 0.1621, 0.5]]}}, "repeats": [{"of": "relaxation and ground state", "report": ["VASP relaxed NbZn₅ again in r²SCAN, from our DFT code's structure but with its own starting spins, with VASP's own PAW files and energies of the elements. Our DFT code's values are in brackets.", "It has space group Cmmm, with a = 3.905 Å (3.904 Å), b = 11.253 Å (11.243 Å), c = 4.011 Å (4.009 Å), and no atom shifted by more than 0.002 Å within the cell.", "Formation energy: −0.101 eV per atom (−0.099).", "Volume: 14.69 Å³ per atom (14.66).", "Gap: 0.00 eV (0.00)."], "run_times": {"this_calculation": ["The learned potential PET-OMat, finite-difference Hessian to precondition DFT's relaxation, 2 runs (6 atoms): 11 to 13 s each on 4 vCPUs (AMD EPYC)."]}}], "notes_on_the_results": {"notes": ["The relaxed crystal is itself among the listed phases, one from Alexandria.", "No lower state came from starting with parallel or opposed spins."]}, "run_times": {"relaxation_and_ground_state": ["The learned potential PET-MAD, first guess at the structure, which DFT may not use (6 atoms): 16 s on 4 vCPUs (Intel Xeon).", "Our DFT code, r²SCAN single point, 11 runs: from 4 s (6 atoms, 120 k-points, spin-polarised) to 30 s (12 atoms, 210 k-points, spin-polarised, light settings) on 4 vCPUs, summing to 2.2 min.", "Our DFT code, r²SCAN single point, 2 runs (12 atoms, spin-polarised, light settings): 6 s (320 k-points) and 10 s (270 k-points) on 16 vCPUs.", "Our DFT code, r²SCAN relaxation (6 atoms, 480 k-points, 5 steps): 10 s on 4 vCPUs (AMD EPYC).", "Our DFT code, r²SCAN relaxation (6 atoms, 972 k-points, 4 steps): 9 s on 16 vCPUs (AMD EPYC).", "Our DFT code, r²SCAN single point with band energies (6 atoms, 480 k-points, bands at 375 k-points): 14 s on 4 vCPUs (Intel Xeon 6975P-C).", "Together these used 18 vCPU-minutes."]}}